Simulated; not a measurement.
{"formula": "Th4Cm3O14", "space_group": "C2/m", "property": "band gap", "method": {"name": "HSE06, without phonons or spin–orbit coupling, but for the values that name the coupling", "program": "dft", "known_error": "In our tests on four magnetic dioxides of actinides, HSE06 missed the measured gap by 0.3 eV on average."}, "notes": ["Whether the gap is direct is judged in the zone of the magnetic cell, which is twice as large as the crystal's primitive cell and folds its bands.", "That is with the moments along c, and is only an estimate, since a magnet's band edges may be other states in the two methods.", "The remaining notes are on the crystal's structure and ground state.", "Nearly all the compounds of Cm from which the hull is built are copies of like elements' compounds, so a missing competing phase is likelier than usual.", "A partly filled 5f shell has several states in r²SCAN, and a calculation can end in one that is up to 0.1 eV per atom above the lowest, with another gap and another ranking of the magnetic orders.", "The ground state's moments on curium are the spins alone, without the orbital moments that spin–orbit coupling brings. The real moments on curium, and their order, may be quite different, or they may vanish.", "r²SCAN puts the filled 5f levels of curium too high and the empty ones too low, so the real gap may be much wider than r²SCAN's, as it was by 1.5 to 2 eV in our tests of three dioxides.", "r²SCAN can choose the wrong magnetic order, or give one to a crystal that really has none."], "caution": "The crystal's structure or ground state is in some doubt; see the notes after the results.", "structure": {"cell": {"a": 12.33, "b": 5.522, "c": 8.734, "beta": 98.12}, "sites": [["Th", "4i", 0.1414, 0, 0.4279], ["Th", "4i", 0.2864, 0, 0.8586], ["Cm", "2a", 0, 0, 0], ["Cm", "4i", 0.429, 0, 0.2849], ["O", "4h", 0, 0.2564, 0.5], ["O", "8j", 0.0686, 0.2498, 0.2127], ["O", "8j", 0.1407, 0.2493, 0.928], ["O", "8j", 0.2129, 0.2531, 0.6445]], "relaxed_in": "r²SCAN", "starting_structure": "a guess, made by putting other elements into another crystal's structure, with its cell estimated from like compounds, by learned potentials and a fit to DFT's volumes"}, "values": {"band_gap_eV": 1.37, "gap_type": "indirect", "least_direct_gap_eV": 1.43, "band_gap_with_spin_orbit_eV": 1.41}, "ground_state": {"method": "r²SCAN", "program": "dft", "energy_above_hull_meV_per_atom": 21, "band_gap_eV": 0.44, "band_gap_with_spin_orbit_eV": 0.48, "magnetic_order": "antiferromagnetic"}, "notes_on_the_results": {"notes": ["The gap with spin–orbit coupling is HSE06's, plus the 0.04 eV that the coupling adds to the gap in r²SCAN on this structure.", "The coupling changes the ground state's gap by at most a third, and on average narrows its direct gaps by under a third of the least one, so the bands are taken not to be inverted by it.", "The remaining notes are on the crystal's structure and ground state.", "The ground state's band edges weren't searched for again with spin–orbit coupling, so its gap with that may be too wide."]}, "run_times": {"this_property": ["HSE06 single point with band energies, 2 runs (42 atoms, 15 k-points, bands at 9 k-points, spin-polarised): 19 to 25 min each on 32 vCPUs (Intel Xeon).", "PBEsol+U single point, 2 runs (42 atoms, 9 k-points, spin-polarised): 45 to 75 s each on 4 vCPUs (Intel Xeon).", "PBEsol+U search for the lowest filling of the orbitals (42 atoms, 9 k-points, spin-polarised, light settings): 57 s on 4 vCPUs (Intel Xeon).", "Together these used 24 vCPU-hours."]}}